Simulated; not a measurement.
{"formula": "Pd4Au5Ga", "space_group": "C2/m", "property": "orbital make-up of the electronic states", "method": {"name": "r²SCAN, with Löwdin's projections of the states", "program": "our DFT code", "known_error": "In our tests on 61 crystals, our DFT code and VASP agreed within 0.05 eV on a centre and 1 point on a share nine times in ten, but another choice of orbitals often changes a share by 10 to 60% of itself, and typically moves a centre by 0.1 eV, or by 0.3 for an early metal's d and 0.7 for a metal's p."}, "notes": ["Our DFT code projects the states on free atoms' orbitals, made orthogonal by Löwdin's method, and our own script averages over energy, so counts and shares are approximate.", "A shell's centre is the mean energy of the middle 80% of its filled states, over all its element's atoms, and its marks are the means around their 10% and 90% points. Its count includes its share of the bonds, so a formally empty shell has one too.", "Energies are from the Fermi level, and states are counted down to −12 eV, or −17 for Ga 4s and Ga 4p. A shell may have gaps between its marks, so its centre is a mean and needn't be a level. Weight in a distant band can pull a mark far out, and the centre too.", "Densities of states are of both spins, and are converged to about 5%, except beside narrow peaks and in dips. Those at the Fermi level are averaged over about 0.1 eV, so beside a steep edge they take in its tail.", "The rest of the states lies in shells that aren't named, such as most elements' outer s, or in no orbital, as between the atoms. Most metals' empty p shells aren't projected on, so their neighbours' counts and shares take in part of that weight.", "These states are calculated without spin–orbit coupling, which would split Au 5d."], "values": {"filled_shells": {"Pd 4d": {"electrons_per_atom": 9.4, "centre_eV": -2.52, "lower_mark_eV": -5.1, "upper_mark_eV": -1.0}, "Au 5d": {"electrons_per_atom": 9.7, "centre_eV": -4.2, "lower_mark_eV": -6.0, "upper_mark_eV": -1.8}, "Ga 4s": {"electrons_per_atom": 1.3, "centre_eV": -6.83, "lower_mark_eV": -8.9, "upper_mark_eV": -1.3}, "Ga 4p": {"electrons_per_atom": 2.1, "centre_eV": -4.2, "lower_mark_eV": -6.7, "upper_mark_eV": -1.1}}, "states_at_the_fermi_level_per_eV_per_atom": 0.28, "mean_states_per_eV_per_atom_in_ranges_from_the_fermi_level": {"−1.5 to 0 eV": 0.99, "−0.3 to 0 eV": 0.26, "0 to 0.3 eV": 0.26, "0 to 1.5 eV": 0.29}, "shares_at_the_fermi_level_percent": {"Pd 4d": 34, "Au 5d": 18, "Ga 4p": 11, "Ga 4s": 4, "the rest": 33}, "states_at_the_fermi_level_per_eV_per_atom_of_its_element": {"Pd 4d": 0.24, "Au 5d": 0.1, "Ga 4s": 0.12, "Ga 4p": 0.29}}, "structure": {"cell": {"a": 14.483, "b": 4.202, "c": 5.632, "beta": 109.13}, "sites": [["Pd", "4i", 0.1873, 0, 0.591], ["Pd", "4i", 0.4151, 0, 0.2445], ["Au", "2a", 0, 0, 0], ["Au", "4i", 0.2069, 0, 0.1006], ["Au", "4i", 0.3896, 0, 0.721], ["Ga", "2c", 0, 0, 0.5]], "relaxed_in": "r²SCAN", "starting_structure": "a calculated one from the Alexandria database"}, "ground_state": {"method": "r²SCAN", "program": "our DFT code", "energy_above_hull_meV_per_atom": 30, "magnetic_order": "none"}, "notes_on_the_results": {"notes": ["Within 1.5 eV of the Fermi level the density of states, per eV and atom and averaged over about 0.1 eV, is highest (1.91) at −1.05 eV. Within 1.5 eV of the Fermi level it is lowest (0.25) at +0.30 eV."]}, "run_times": {"this_property": ["Our DFT code, r²SCAN single point with density of states (10 atoms, 567 k-points, 3,328-point k-mesh for the density of states): 76 s on 16 vCPUs (AMD EPYC)."]}}